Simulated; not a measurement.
{"material": "amorphous Ge₀.₅Hf₀.₅O₁.₄₅N₀.₃₆ on GaN", "family": "amorphous insulators on GaN and silicon carbide", "design": {"channel": "GaN", "host": "Hf", "guest": "Ge", "share": 0.5, "nitrogen": 0.2}, "what": "one periodic stack of amorphous Ge₀.₅Hf₀.₅O₁.₄₅N₀.₃₆ and GaN(0001), with two interfaces", "formula": "Ga120Hf20Ge20H18N136O65", "method": "Quenched from the melt with the learned potential PET-MAD, and partly relaxed in r²SCAN with the channel's inner planes held. The barriers use this stack's line-up, HSE06 edges for the channel, and dielectric-dependent PBE0 edges for the vibrating glass. The channel is two mirrored halves, whose backs are capped with hydrogen and face each other across a gap.", "check_against_measurements": {"summary": "Barriers for holes were compared with 18 photoemission values from three groups, mostly of simple oxides on GaN. A change of insulator within one group's values was 0.63 eV off, against 1.03 eV for predicting no change, but among the metal oxides alone it was hardly better than predicting no change. Barriers for electrons failed the same check (1.6 eV off, no better than no change), and oxynitrides, the interface's own dipole and the other properties are unchecked.", "properties": {"barrier for holes": {"bar": "missed, with an error in a change of 0.63 eV, where 0.5 was allowed and predicting no change gives 1.03", "least_change_taken_as_resolved": "0.65 eV"}}, "failed": {"barrier for electrons": "an error in a change of 1.63 eV, against a bar of 0.50 and 1.60 for predicting no change"}}, "known_limit": "Against 12 measured cases on GaN and SiC, ten of this method's conduction edges were within about 0.8 eV, as often high as low. MgO's was about 3 eV too low, and that of an oxide of Al and Ti 1.5 eV too high. So a change in the barrier for electrons between insulators was no better than predicting none.", "caveats": ["By our own rule, a cell is partly crystallised if its cations' strongest Bragg peak is over half a perfect crystal's. Glassy ones have 0.15 to 0.4 of it, and some lie between.", "The hybrid's gaps of these glasses can miss those of real films by about 2 eV either way. Silica's is 9.9 eV against a measured 8.9 (Afanas'ev and Stesmans, 2000), and MgO's barriers on GaN are 2.3 eV for holes and 0.1 for electrons, against a measured 1.2 and 2.8 (Supardan and colleagues, 2019)."], "against_photoemission": "This very pair wasn't compared. In the check's HfO₂ on GaN, the barrier for holes is 0.31 eV above the median of 2 series of measurements (whose values span 1.3 eV). Nitrogen moves the valence edge, and this design may miss by another amount.", "quench_ps": 13.8, "partly_crystallised": false, "strongest_bragg_peak_of_the_cations": 0.323, "barriers_ev": {"electrons": 1.138, "holes": 0.748}, "r2scan_gap_at_one_k_point_ev": 2.106, "largest_force_left_ev_angstrom": 0.168, "structure_from_learned_potential": {"lattice_angstrom": [[9.567, 5.524, 0.0], [-9.567, 5.524, 0.0], [0.0, 0.0, 46.645]], "sites_fractional": [["Ga", 0.0001, 0.4979, 0.5992], ["Ga", 0.1583, 0.8275, 0.602], ["Ga", 0.0012, 0.0023, 0.6057], ["Ga", 0.1687, 0.3307, 0.6034], ["Ga", 0.3337, 0.6631, 0.6008], ["Ga", 0.3377, 0.1671, 0.6011], ["Ga", 0.5018, 0.5062, 0.6012], ["Ga", 0.6658, 0.8343, 0.5994], ["Ga", 0.4955, 0.9934, 0.6014], ["Ga", 0.6662, 0.3297, 0.5994], ["Ga", 0.8289, 0.6622, 0.6031], ["Ga", 0.8334, 0.1628, 0.6008], ["N", 0.165, 0.6651, 0.5873], ["N", 0.3272, 0.9951, 0.5879], ["N", 0.1684, 0.1641, 0.5888], ["N", 0.3312, 0.4962, 0.5877], ["N", 0.4972, 0.83, 0.5865], ["N", 0.5035, 0.3377, 0.5879], ["N", 0.6709, 0.6694, 0.5869], ["N", 0.8387, 0.0019, 0.5872], ["N", 0.6644, 0.1616, 0.5878], ["N", 0.8312, 0.4985, 0.5875], ["N", 0.9945, 0.8316, 0.5898], ["N", 0.0013, 0.3308, 0.588], ["Ga", 0.1671, 0.6673, 0.5457], ["Ga", 0.3321, 0.9991, 0.5461], ["Ga", 0.166, 0.1658, 0.5469], ["Ga", 0.3325, 0.4991, 0.5461], ["Ga", 0.4995, 0.8329, 0.5454], ["Ga", 0.5, 0.3341, 0.5458], ["Ga", 0.6678, 0.6672, 0.5456], ["Ga", 0.8352, 0.0005, 0.546], ["Ga", 0.6664, 0.1652, 0.5457], ["Ga", 0.8331, 0.5007, 0.5456], ["Ga", 0.999, 0.8339, 0.5471], ["Ga", 0.0009, 0.3326, 0.546], ["N", 0.0, 0.5, 0.5321], ["N", 0.1667, 0.8333, 0.5321], ["N", 0.0, 0.0, 0.5321], ["N", 0.1667, 0.3333, 0.5321], ["N", 0.3333, 0.6667, 0.5321], ["N", 0.3333, 0.1667, 0.5321], ["N", 0.5, 0.5, 0.5321], ["N", 0.6667, 0.8333, 0.5321], ["N", 0.5, 0.0, 0.5321], ["N", 0.6667, 0.3333, 0.5321], ["N", 0.8333, 0.6667, 0.5321], ["N", 0.8333, 0.1667, 0.5321], ["Ga", 0.0, 0.5, 0.4901], ["Ga", 0.1667, 0.8333, 0.4901], ["Ga", 0.0, 0.0, 0.4901], ["Ga", 0.1667, 0.3333, 0.4901], ["Ga", 0.3333, 0.6667, 0.4901], ["Ga", 0.3333, 0.1667, 0.4901], ["Ga", 0.5, 0.5, 0.4901], ["Ga", 0.6667, 0.8333, 0.4901], ["Ga", 0.5, 0.0, 0.4901], ["Ga", 0.6667, 0.3333, 0.4901], ["Ga", 0.8333, 0.6667, 0.4901], ["Ga", 0.8333, 0.1667, 0.4901], ["N", 0.1667, 0.6667, 0.4764], ["N", 0.3333, 1.0, 0.4764], ["N", 0.1667, 0.1667, 0.4764], ["N", 0.3333, 0.5, 0.4764], ["N", 0.5, 0.8333, 0.4764], ["N", 0.5, 0.3333, 0.4764], ["N", 0.6667, 0.6667, 0.4764], ["N", 0.8333, 1.0, 0.4764], ["N", 0.6667, 0.1667, 0.4764], ["N", 0.8333, 0.5, 0.4764], ["N", 0.0, 0.8333, 0.4764], ["N", 1.0, 0.3333, 0.4764], ["Ga", 0.1667, 0.6667, 0.4345], ["Ga", 0.3333, 1.0, 0.4345], ["Ga", 0.1667, 0.1667, 0.4345], ["Ga", 0.3333, 0.5, 0.4345], ["Ga", 0.5, 0.8333, 0.4345], ["Ga", 0.5, 0.3333, 0.4345], ["Ga", 0.6667, 0.6667, 0.4345], ["Ga", 0.8333, 1.0, 0.4345], ["Ga", 0.6667, 0.1667, 0.4345], ["Ga", 0.8333, 0.5, 0.4345], ["Ga", 0.0, 0.8333, 0.4345], ["Ga", 1.0, 0.3333, 0.4345], ["N", 0.0, 0.5, 0.4207], ["N", 0.1667, 0.8333, 0.4207], ["N", 0.0, 0.0, 0.4207], ["N", 0.1667, 0.3333, 0.4207], ["N", 0.3333, 0.6667, 0.4207], ["N", 0.3333, 0.1667, 0.4207], ["N", 0.5, 0.5, 0.4207], ["N", 0.6667, 0.8333, 0.4207], ["N", 0.5, 0.0, 0.4207], ["N", 0.6667, 0.3333, 0.4207], ["N", 0.8333, 0.6667, 0.4207], ["N", 0.8333, 0.1667, 0.4207], ["Ga", 0.0, 0.5, 0.3788], ["Ga", 0.1667, 0.8333, 0.3788], ["Ga", 0.0, 0.0, 0.3788], ["Ga", 0.1667, 0.3333, 0.3788], ["Ga", 0.3333, 0.6667, 0.3788], ["Ga", 0.3333, 0.1667, 0.3788], ["Ga", 0.5, 0.5, 0.3788], ["Ga", 0.6667, 0.8333, 0.3788], ["Ga", 0.5, 0.0, 0.3788], ["Ga", 0.6667, 0.3333, 0.3788], ["Ga", 0.8333, 0.6667, 0.3788], ["Ga", 0.8333, 0.1667, 0.3788], ["N", 0.1667, 0.6667, 0.3651], ["N", 0.3333, 1.0, 0.3651], ["N", 0.1667, 0.1667, 0.3651], ["N", 0.3333, 0.5, 0.3651], ["N", 0.5, 0.8333, 0.3651], ["N", 0.5, 0.3333, 0.3651], ["N", 0.6667, 0.6667, 0.3651], ["N", 0.8333, 1.0, 0.3651], ["N", 0.6667, 0.1667, 0.3651], ["N", 0.8333, 0.5, 0.3651], ["N", 0.0, 0.8333, 0.3651], ["N", 1.0, 0.3333, 0.3651], ["H", 0.3333, 1.0, 0.3432], ["H", 0.1667, 0.1667, 0.3432], ["H", 0.3333, 0.5, 0.3432], ["H", 0.5, 0.8333, 0.3432], ["H", 0.6667, 0.6667, 0.3432], ["H", 0.6667, 0.1667, 0.3432], ["H", 0.8333, 0.5, 0.3432], ["H", 0.0, 0.8333, 0.3432], ["H", 1.0, 0.3333, 0.3432], ["Ga", 0.0039, 0.5061, 0.9989], ["Ga", 0.168, 0.8389, 0.0022], ["Ga", 0.0003, 0.9967, 0.0015], ["Ga", 0.1623, 0.3286, 0.9971], ["Ga", 0.3306, 0.6646, 0.9991], ["Ga", 0.3357, 0.1662, 0.9997], ["Ga", 0.5025, 0.5028, 0.0018], ["Ga", 0.6691, 0.8349, 0.0008], ["Ga", 0.4994, 0.9987, 0.9993], ["Ga", 0.6678, 0.3369, 0.0001], ["Ga", 0.8365, 0.6697, 0.9992], ["Ga", 0.8325, 0.1667, 0.0023], ["N", 0.169, 0.6709, 0.0141], ["N", 0.3398, 0.0047, 0.0149], ["N", 0.1696, 0.1671, 0.0131], ["N", 0.3305, 0.4959, 0.0123], ["N", 0.4992, 0.8316, 0.0128], ["N", 0.501, 0.335, 0.0137], ["N", 0.6687, 0.6686, 0.014], ["N", 0.8327, 0.9995, 0.0153], ["N", 0.6643, 0.168, 0.0131], ["N", 0.8345, 0.5011, 0.0135], ["N", 0.9983, 0.831, 0.0151], ["N", 0.0014, 0.3365, 0.0131], ["Ga", 0.167, 0.6671, 0.0556], ["Ga", 0.3347, 0.0011, 0.056], ["Ga", 0.1675, 0.1674, 0.0552], ["Ga", 0.3322, 0.4989, 0.055], ["Ga", 0.4997, 0.833, 0.0552], ["Ga", 0.5001, 0.3332, 0.0557], ["Ga", 0.6677, 0.6673, 0.0558], ["Ga", 0.8331, 0.9994, 0.0564], ["Ga", 0.6659, 0.1668, 0.0555], ["Ga", 0.8339, 0.5005, 0.0553], ["Ga", 0.9994, 0.8327, 0.0562], ["Ga", 0.0011, 0.3345, 0.0552], ["N", 0.0, 0.5, 0.0694], ["N", 0.1667, 0.8333, 0.0694], ["N", 0.0, 0.0, 0.0694], ["N", 0.1667, 0.3333, 0.0694], ["N", 0.3333, 0.6667, 0.0694], ["N", 0.3333, 0.1667, 0.0694], ["N", 0.5, 0.5, 0.0694], ["N", 0.6667, 0.8333, 0.0694], ["N", 0.5, 0.0, 0.0694], ["N", 0.6667, 0.3333, 0.0694], ["N", 0.8333, 0.6667, 0.0694], ["N", 0.8333, 0.1667, 0.0694], ["Ga", 0.0, 0.5, 0.1114], ["Ga", 0.1667, 0.8333, 0.1114], ["Ga", 0.0, 0.0, 0.1114], ["Ga", 0.1667, 0.3333, 0.1114], ["Ga", 0.3333, 0.6667, 0.1114], ["Ga", 0.3333, 0.1667, 0.1114], ["Ga", 0.5, 0.5, 0.1114], ["Ga", 0.6667, 0.8333, 0.1114], ["Ga", 0.5, 0.0, 0.1114], ["Ga", 0.6667, 0.3333, 0.1114], ["Ga", 0.8333, 0.6667, 0.1114], ["Ga", 0.8333, 0.1667, 0.1114], ["N", 0.1667, 0.6667, 0.1251], ["N", 0.3333, 1.0, 0.1251], ["N", 0.1667, 0.1667, 0.1251], ["N", 0.3333, 0.5, 0.1251], ["N", 0.5, 0.8333, 0.1251], ["N", 0.5, 0.3333, 0.1251], ["N", 0.6667, 0.6667, 0.1251], ["N", 0.8333, 1.0, 0.1251], ["N", 0.6667, 0.1667, 0.1251], ["N", 0.8333, 0.5, 0.1251], ["N", 0.0, 0.8333, 0.1251], ["N", 1.0, 0.3333, 0.1251], ["Ga", 0.1667, 0.6667, 0.167], ["Ga", 0.3333, 1.0, 0.167], ["Ga", 0.1667, 0.1667, 0.167], ["Ga", 0.3333, 0.5, 0.167], ["Ga", 0.5, 0.8333, 0.167], ["Ga", 0.5, 0.3333, 0.167], ["Ga", 0.6667, 0.6667, 0.167], ["Ga", 0.8333, 1.0, 0.167], ["Ga", 0.6667, 0.1667, 0.167], ["Ga", 0.8333, 0.5, 0.167], ["Ga", 0.0, 0.8333, 0.167], ["Ga", 1.0, 0.3333, 0.167], ["N", 0.0, 0.5, 0.1808], ["N", 0.1667, 0.8333, 0.1808], ["N", 0.0, 0.0, 0.1808], ["N", 0.1667, 0.3333, 0.1808], ["N", 0.3333, 0.6667, 0.1808], ["N", 0.3333, 0.1667, 0.1808], ["N", 0.5, 0.5, 0.1808], ["N", 0.6667, 0.8333, 0.1808], ["N", 0.5, 0.0, 0.1808], ["N", 0.6667, 0.3333, 0.1808], ["N", 0.8333, 0.6667, 0.1808], ["N", 0.8333, 0.1667, 0.1808], ["Ga", 0.0, 0.5, 0.2227], ["Ga", 0.1667, 0.8333, 0.2227], ["Ga", 0.0, 0.0, 0.2227], ["Ga", 0.1667, 0.3333, 0.2227], ["Ga", 0.3333, 0.6667, 0.2227], ["Ga", 0.3333, 0.1667, 0.2227], ["Ga", 0.5, 0.5, 0.2227], ["Ga", 0.6667, 0.8333, 0.2227], ["Ga", 0.5, 0.0, 0.2227], ["Ga", 0.6667, 0.3333, 0.2227], ["Ga", 0.8333, 0.6667, 0.2227], ["Ga", 0.8333, 0.1667, 0.2227], ["N", 0.1667, 0.6667, 0.2364], ["N", 0.3333, 1.0, 0.2364], ["N", 0.1667, 0.1667, 0.2364], ["N", 0.3333, 0.5, 0.2364], ["N", 0.5, 0.8333, 0.2364], ["N", 0.5, 0.3333, 0.2364], ["N", 0.6667, 0.6667, 0.2364], ["N", 0.8333, 1.0, 0.2364], ["N", 0.6667, 0.1667, 0.2364], ["N", 0.8333, 0.5, 0.2364], ["N", 0.0, 0.8333, 0.2364], ["N", 1.0, 0.3333, 0.2364], ["H", 0.3333, 1.0, 0.2583], ["H", 0.1667, 0.1667, 0.2583], ["H", 0.3333, 0.5, 0.2583], ["H", 0.5, 0.8333, 0.2583], ["H", 0.6667, 0.6667, 0.2583], ["H", 0.6667, 0.1667, 0.2583], ["H", 0.8333, 0.5, 0.2583], ["H", 0.0, 0.8333, 0.2583], ["H", 1.0, 0.3333, 0.2583], ["N", 0.4078, 0.645, 0.7495], ["Hf", 0.978, 0.6266, 0.6718], ["O", 0.123, 0.0899, 0.8603], ["O", 0.2655, 0.6492, 0.8122], ["O", 0.158, 0.665, 0.6894], ["O", 0.7561, 0.5946, 0.7966], ["O", 0.148, 0.2589, 0.8953], ["O", 0.679, 0.8848, 0.6364], ["O", 0.7084, 0.6692, 0.7449], ["O", 0.7727, 0.4116, 0.7458], ["O", 0.1267, 0.4932, 0.7398], ["N", 0.8257, 0.6662, 0.958], ["O", 0.5548, 0.8473, 0.9055], ["Ge", 0.8832, 0.5896, 0.8782], ["O", 0.5902, 0.8927, 0.7825], ["Hf", 0.958, 0.1285, 0.8756], ["O", 0.9059, 0.2873, 0.8793], ["O", 0.1263, 0.7841, 0.6426], ["Ge", 0.8368, 0.3259, 0.656], ["O", 0.9942, 0.1594, 0.6906], ["O", 0.2985, 0.6284, 0.9607], ["Hf", 0.3218, 0.9743, 0.9367], ["O", 0.5255, 0.305, 0.9072], ["O", 0.5315, 0.5117, 0.9605], ["Hf", 0.3122, 0.8133, 0.6588], ["Hf", 0.141, 0.7133, 0.8286], ["Ge", 0.6502, 0.6037, 0.6632], ["O", 0.4018, 0.386, 0.8492], ["O", 0.8085, 0.6261, 0.6446], ["N", 0.2656, 0.878, 0.8528], ["O", 0.6987, 0.6717, 0.8441], ["Ge", 0.5002, 0.351, 0.9423], ["Ge", 0.7477, 0.2988, 0.81], ["O", 0.4732, 0.191, 0.8604], ["Ge", 0.8212, 0.7734, 0.7154], ["O", 0.6722, 0.3674, 0.959], ["O", 0.2563, 0.0462, 0.9023], ["Hf", 0.3385, 0.5319, 0.8282], ["O", 0.8702, 0.4159, 0.6882], ["Ge", 0.4015, 0.3724, 0.7037], ["N", 0.013, 0.8025, 0.8274], ["Hf", 0.5818, 0.7116, 0.7713], ["O", 0.7802, 0.8525, 0.7996], ["Ge", 0.1686, 0.6233, 0.9383], ["O", 0.6152, 0.3366, 0.7994], ["O", 0.5202, 0.0515, 0.74], ["Hf", 0.4572, 0.0185, 0.8407], ["Ge", 0.8406, 0.7501, 0.8179], ["N", 0.8657, 0.0518, 0.9138], ["Hf", 0.2921, 0.6277, 0.7146], ["O", 0.5665, 0.9193, 0.8413], ["Hf", 0.6597, 0.9966, 0.9322], ["O", 0.3727, 0.1926, 0.6398], ["O", 0.4445, 0.6452, 0.8597], ["Hf", 0.9297, 0.3781, 0.7506], ["O", 0.9363, 0.762, 0.887], ["O", 0.9091, 0.9447, 0.7307], ["O", 0.6953, 0.2013, 0.8418], ["O", 0.4217, 0.0132, 0.7986], ["Ge", 0.5141, 0.2587, 0.6628], ["O", 0.1886, 0.908, 0.9661], ["O", 0.3243, 0.4808, 0.701], ["O", 0.4178, 0.8428, 0.6984], ["Hf", 0.5891, 0.4708, 0.8293], ["Ge", 0.9614, 0.119, 0.9469], ["O", 0.4952, 0.1371, 0.6893], ["Ge", 0.0347, 0.3346, 0.8152], ["N", 0.1192, 0.2858, 0.9569], ["O", 0.8157, 0.1309, 0.9634], ["O", 0.7064, 0.0517, 0.6938], ["N", 0.4809, 0.5327, 0.7961], ["O", 0.6561, 0.6643, 0.9079], ["Ge", 0.8417, 0.5195, 0.9442], ["N", 0.1707, 0.5066, 0.91], ["O", 0.9657, 0.4817, 0.6386], ["Hf", 0.6446, 0.4655, 0.7611], ["O", 0.9766, 0.987, 0.9631], ["Ge", 0.2073, 0.3762, 0.9251], ["O", 0.18, 0.3288, 0.6426], ["N", 0.5592, 0.4246, 0.6816], ["N", 0.4508, 0.3842, 0.7417], ["O", 0.8871, 0.1889, 0.7434], ["Hf", 0.7399, 0.9934, 0.8189], ["Ge", 0.5427, 0.0184, 0.7745], ["Hf", 0.6246, 0.7723, 0.8768], ["O", 0.7098, 0.1453, 0.7892], ["O", 0.3843, 0.1907, 0.9595], ["O", 0.2638, 0.2118, 0.6895], ["Ge", 0.1294, 0.1812, 0.6637], ["O", 0.623, 0.1187, 0.9071], ["Ge", 0.058, 0.4545, 0.8789], ["O", 0.8005, 0.9449, 0.8574], ["Hf", 0.6765, 0.2816, 0.884], ["O", 0.1871, 0.37, 0.7971], ["N", 0.8198, 0.4672, 0.9072], ["Hf", 0.8027, 0.9769, 0.6668], ["Hf", 0.3013, 0.4258, 0.7594], ["O", 0.1528, 0.2352, 0.7445], ["O", 0.9337, 0.1627, 0.8268], ["O", 0.6579, 0.8161, 0.96], ["Hf", 0.1122, 0.9116, 0.8694], ["O", 0.8379, 0.1799, 0.6423], ["N", 0.0033, 0.5401, 0.9589], ["Hf", 0.3302, 0.2413, 0.8831], ["O", 0.7402, 0.4637, 0.8543], ["O", 0.3691, 0.379, 0.9194], ["Ge", 0.9952, 0.1307, 0.7278], ["O", 0.1356, 0.4111, 0.8479], ["O", 0.4952, 0.9883, 0.9587], ["Ge", 0.5461, 0.023, 0.7038], ["O", 0.2278, 0.783, 0.9206], ["N", 0.031, 0.5839, 0.8619], ["O", 0.457, 0.9773, 0.6395], ["N", 0.9972, 0.0201, 0.6464], ["N", 0.7163, 0.7647, 0.6852], ["O", 0.6713, 0.3053, 0.6414], ["N", 0.9323, 0.4027, 0.7978], ["Ge", 0.6818, 0.6824, 0.9444], ["O", 0.9254, 0.7032, 0.7054], ["O", 0.5268, 0.5759, 0.6376], ["O", 0.3208, 0.669, 0.6395]]}, "structure_after_r2scan": {"lattice_angstrom": [[9.567, 5.524, 0.0], [-9.567, 5.524, 0.0], [0.0, 0.0, 46.645]], "sites_fractional": [["Ga", 0.0017, 0.4986, 0.5999], ["Ga", 0.1611, 0.8299, 0.6014], ["Ga", 0.0038, 0.0033, 0.6055], ["Ga", 0.1706, 0.3311, 0.6032], ["Ga", 0.336, 0.6644, 0.6008], ["Ga", 0.3408, 0.1688, 0.6012], ["Ga", 0.5035, 0.5068, 0.6011], ["Ga", 0.6686, 0.8362, 0.5994], ["Ga", 0.4978, 0.9947, 0.6012], ["Ga", 0.6688, 0.3304, 0.6], ["Ga", 0.8295, 0.6627, 0.6028], ["Ga", 0.8357, 0.1634, 0.6008], ["N", 0.1661, 0.6658, 0.5877], ["N", 0.3296, 0.9964, 0.5878], ["N", 0.1714, 0.1654, 0.5887], ["N", 0.333, 0.4973, 0.5877], ["N", 0.4996, 0.8312, 0.5865], ["N", 0.5069, 0.339, 0.5879], ["N", 0.6723, 0.6705, 0.5869], ["N", 0.841, 0.0033, 0.5871], ["N", 0.6669, 0.1632, 0.5879], ["N", 0.8336, 0.4989, 0.5878], ["N", 0.9958, 0.8316, 0.5896], ["N", 0.0031, 0.3325, 0.5882], ["Ga", 0.167, 0.6671, 0.5458], ["Ga", 0.3324, 0.9994, 0.546], ["Ga", 0.1665, 0.166, 0.5468], ["Ga", 0.3328, 0.4992, 0.546], ["Ga", 0.4998, 0.833, 0.5454], ["Ga", 0.5007, 0.3344, 0.5458], ["Ga", 0.6679, 0.6674, 0.5456], ["Ga", 0.8354, 0.0007, 0.5459], ["Ga", 0.6667, 0.1656, 0.5458], ["Ga", 0.8333, 0.5006, 0.5457], ["Ga", 0.9989, 0.8338, 0.5469], ["Ga", 0.0011, 0.333, 0.5461], ["N", 0.0, 0.5, 0.5321], ["N", 0.1667, 0.8333, 0.5321], ["N", 0.0, 0.0, 0.5321], ["N", 0.1667, 0.3333, 0.5321], ["N", 0.3333, 0.6667, 0.5321], ["N", 0.3333, 0.1667, 0.5321], ["N", 0.5, 0.5, 0.5321], ["N", 0.6667, 0.8333, 0.5321], ["N", 0.5, 0.0, 0.5321], ["N", 0.6667, 0.3333, 0.5321], ["N", 0.8333, 0.6667, 0.5321], ["N", 0.8333, 0.1667, 0.5321], ["Ga", 0.0, 0.5, 0.4901], ["Ga", 0.1667, 0.8333, 0.4901], ["Ga", 0.0, 0.0, 0.4901], ["Ga", 0.1667, 0.3333, 0.4901], ["Ga", 0.3333, 0.6667, 0.4901], ["Ga", 0.3333, 0.1667, 0.4901], ["Ga", 0.5, 0.5, 0.4901], ["Ga", 0.6667, 0.8333, 0.4901], ["Ga", 0.5, 0.0, 0.4901], ["Ga", 0.6667, 0.3333, 0.4901], ["Ga", 0.8333, 0.6667, 0.4901], ["Ga", 0.8333, 0.1667, 0.4901], ["N", 0.1667, 0.6667, 0.4764], ["N", 0.3333, 1.0, 0.4764], ["N", 0.1667, 0.1667, 0.4764], ["N", 0.3333, 0.5, 0.4764], ["N", 0.5, 0.8333, 0.4764], ["N", 0.5, 0.3333, 0.4764], ["N", 0.6667, 0.6667, 0.4764], ["N", 0.8333, 1.0, 0.4764], ["N", 0.6667, 0.1667, 0.4764], ["N", 0.8333, 0.5, 0.4764], ["N", 0.0, 0.8333, 0.4764], ["N", 1.0, 0.3333, 0.4764], ["Ga", 0.1667, 0.6667, 0.4345], ["Ga", 0.3333, 1.0, 0.4345], ["Ga", 0.1667, 0.1667, 0.4345], ["Ga", 0.3333, 0.5, 0.4345], ["Ga", 0.5, 0.8333, 0.4345], ["Ga", 0.5, 0.3333, 0.4345], ["Ga", 0.6667, 0.6667, 0.4345], ["Ga", 0.8333, 1.0, 0.4345], ["Ga", 0.6667, 0.1667, 0.4345], ["Ga", 0.8333, 0.5, 0.4345], ["Ga", 0.0, 0.8333, 0.4345], ["Ga", 1.0, 0.3333, 0.4345], ["N", 0.0, 0.5, 0.4207], ["N", 0.1667, 0.8333, 0.4207], ["N", 0.0, 0.0, 0.4207], ["N", 0.1667, 0.3333, 0.4207], ["N", 0.3333, 0.6667, 0.4207], ["N", 0.3333, 0.1667, 0.4207], ["N", 0.5, 0.5, 0.4207], ["N", 0.6667, 0.8333, 0.4207], ["N", 0.5, 0.0, 0.4207], ["N", 0.6667, 0.3333, 0.4207], ["N", 0.8333, 0.6667, 0.4207], ["N", 0.8333, 0.1667, 0.4207], ["Ga", 0.0, 0.5, 0.3788], ["Ga", 0.1667, 0.8333, 0.3788], ["Ga", 0.0, 0.0, 0.3788], ["Ga", 0.1667, 0.3333, 0.3788], ["Ga", 0.3333, 0.6667, 0.3788], ["Ga", 0.3333, 0.1667, 0.3788], ["Ga", 0.5, 0.5, 0.3788], ["Ga", 0.6667, 0.8333, 0.3788], ["Ga", 0.5, 0.0, 0.3788], ["Ga", 0.6667, 0.3333, 0.3788], ["Ga", 0.8333, 0.6667, 0.3788], ["Ga", 0.8333, 0.1667, 0.3788], ["N", 0.1667, 0.6667, 0.3651], ["N", 0.3333, 1.0, 0.3651], ["N", 0.1667, 0.1667, 0.3651], ["N", 0.3333, 0.5, 0.3651], ["N", 0.5, 0.8333, 0.3651], ["N", 0.5, 0.3333, 0.3651], ["N", 0.6667, 0.6667, 0.3651], ["N", 0.8333, 1.0, 0.3651], ["N", 0.6667, 0.1667, 0.3651], ["N", 0.8333, 0.5, 0.3651], ["N", 0.0, 0.8333, 0.3651], ["N", 1.0, 0.3333, 0.3651], ["H", 0.3333, 1.0, 0.3432], ["H", 0.1667, 0.1667, 0.3432], ["H", 0.3333, 0.5, 0.3432], ["H", 0.5, 0.8333, 0.3432], ["H", 0.6667, 0.6667, 0.3432], ["H", 0.6667, 0.1667, 0.3432], ["H", 0.8333, 0.5, 0.3432], ["H", 0.0, 0.8333, 0.3432], ["H", 1.0, 0.3333, 0.3432], ["Ga", 0.0013, 0.5061, 0.9989], ["Ga", 0.1657, 0.8388, 0.002], ["Ga", 0.9984, 0.9965, 0.0009], ["Ga", 0.1591, 0.3277, 0.9968], ["Ga", 0.3278, 0.6633, 0.999], ["Ga", 0.3336, 0.166, 0.9996], ["Ga", 0.5002, 0.5023, 0.0016], ["Ga", 0.6671, 0.8352, 0.0005], ["Ga", 0.4968, 0.9985, 0.9991], ["Ga", 0.6654, 0.3367, 0.0], ["Ga", 0.8338, 0.6696, 0.999], ["Ga", 0.8298, 0.1661, 0.002], ["N", 0.1671, 0.6709, 0.014], ["N", 0.3377, 0.0046, 0.0148], ["N", 0.1674, 0.1666, 0.013], ["N", 0.3283, 0.495, 0.0123], ["N", 0.497, 0.8313, 0.0126], ["N", 0.4991, 0.3349, 0.0137], ["N", 0.6663, 0.6686, 0.014], ["N", 0.831, 0.9995, 0.0151], ["N", 0.6623, 0.1679, 0.013], ["N", 0.8321, 0.5012, 0.0135], ["N", 0.9962, 0.8312, 0.0149], ["N", 0.9988, 0.3362, 0.013], ["Ga", 0.1667, 0.6671, 0.0555], ["Ga", 0.3345, 0.0011, 0.0559], ["Ga", 0.1671, 0.1672, 0.055], ["Ga", 0.3317, 0.4987, 0.0549], ["Ga", 0.4993, 0.833, 0.055], ["Ga", 0.4998, 0.3331, 0.0557], ["Ga", 0.6675, 0.6674, 0.0557], ["Ga", 0.833, 0.9995, 0.0561], ["Ga", 0.6655, 0.1667, 0.0554], ["Ga", 0.8337, 0.5006, 0.0552], ["Ga", 0.999, 0.8328, 0.056], ["Ga", 0.0007, 0.3344, 0.055], ["N", 0.0, 0.5, 0.0694], ["N", 0.1667, 0.8333, 0.0694], ["N", 0.0, 0.0, 0.0694], ["N", 0.1667, 0.3333, 0.0694], ["N", 0.3333, 0.6667, 0.0694], ["N", 0.3333, 0.1667, 0.0694], ["N", 0.5, 0.5, 0.0694], ["N", 0.6667, 0.8333, 0.0694], ["N", 0.5, 0.0, 0.0694], ["N", 0.6667, 0.3333, 0.0694], ["N", 0.8333, 0.6667, 0.0694], ["N", 0.8333, 0.1667, 0.0694], ["Ga", 0.0, 0.5, 0.1114], ["Ga", 0.1667, 0.8333, 0.1114], ["Ga", 0.0, 0.0, 0.1114], ["Ga", 0.1667, 0.3333, 0.1114], ["Ga", 0.3333, 0.6667, 0.1114], ["Ga", 0.3333, 0.1667, 0.1114], ["Ga", 0.5, 0.5, 0.1114], ["Ga", 0.6667, 0.8333, 0.1114], ["Ga", 0.5, 0.0, 0.1114], ["Ga", 0.6667, 0.3333, 0.1114], ["Ga", 0.8333, 0.6667, 0.1114], ["Ga", 0.8333, 0.1667, 0.1114], ["N", 0.1667, 0.6667, 0.1251], ["N", 0.3333, 1.0, 0.1251], ["N", 0.1667, 0.1667, 0.1251], ["N", 0.3333, 0.5, 0.1251], ["N", 0.5, 0.8333, 0.1251], ["N", 0.5, 0.3333, 0.1251], ["N", 0.6667, 0.6667, 0.1251], ["N", 0.8333, 1.0, 0.1251], ["N", 0.6667, 0.1667, 0.1251], ["N", 0.8333, 0.5, 0.1251], ["N", 0.0, 0.8333, 0.1251], ["N", 1.0, 0.3333, 0.1251], ["Ga", 0.1667, 0.6667, 0.167], ["Ga", 0.3333, 1.0, 0.167], ["Ga", 0.1667, 0.1667, 0.167], ["Ga", 0.3333, 0.5, 0.167], ["Ga", 0.5, 0.8333, 0.167], ["Ga", 0.5, 0.3333, 0.167], ["Ga", 0.6667, 0.6667, 0.167], ["Ga", 0.8333, 1.0, 0.167], ["Ga", 0.6667, 0.1667, 0.167], ["Ga", 0.8333, 0.5, 0.167], ["Ga", 0.0, 0.8333, 0.167], ["Ga", 1.0, 0.3333, 0.167], ["N", 0.0, 0.5, 0.1808], ["N", 0.1667, 0.8333, 0.1808], ["N", 0.0, 0.0, 0.1808], ["N", 0.1667, 0.3333, 0.1808], ["N", 0.3333, 0.6667, 0.1808], ["N", 0.3333, 0.1667, 0.1808], ["N", 0.5, 0.5, 0.1808], ["N", 0.6667, 0.8333, 0.1808], ["N", 0.5, 0.0, 0.1808], ["N", 0.6667, 0.3333, 0.1808], ["N", 0.8333, 0.6667, 0.1808], ["N", 0.8333, 0.1667, 0.1808], ["Ga", 0.0, 0.5, 0.2227], ["Ga", 0.1667, 0.8333, 0.2227], ["Ga", 0.0, 0.0, 0.2227], ["Ga", 0.1667, 0.3333, 0.2227], ["Ga", 0.3333, 0.6667, 0.2227], ["Ga", 0.3333, 0.1667, 0.2227], ["Ga", 0.5, 0.5, 0.2227], ["Ga", 0.6667, 0.8333, 0.2227], ["Ga", 0.5, 0.0, 0.2227], ["Ga", 0.6667, 0.3333, 0.2227], ["Ga", 0.8333, 0.6667, 0.2227], ["Ga", 0.8333, 0.1667, 0.2227], ["N", 0.1667, 0.6667, 0.2364], ["N", 0.3333, 1.0, 0.2364], ["N", 0.1667, 0.1667, 0.2364], ["N", 0.3333, 0.5, 0.2364], ["N", 0.5, 0.8333, 0.2364], ["N", 0.5, 0.3333, 0.2364], ["N", 0.6667, 0.6667, 0.2364], ["N", 0.8333, 1.0, 0.2364], ["N", 0.6667, 0.1667, 0.2364], ["N", 0.8333, 0.5, 0.2364], ["N", 0.0, 0.8333, 0.2364], ["N", 1.0, 0.3333, 0.2364], ["H", 0.3333, 1.0, 0.2583], ["H", 0.1667, 0.1667, 0.2583], ["H", 0.3333, 0.5, 0.2583], ["H", 0.5, 0.8333, 0.2583], ["H", 0.6667, 0.6667, 0.2583], ["H", 0.6667, 0.1667, 0.2583], ["H", 0.8333, 0.5, 0.2583], ["H", 0.0, 0.8333, 0.2583], ["H", 1.0, 0.3333, 0.2583], ["N", 0.4067, 0.6387, 0.7486], ["Hf", 0.9896, 0.6425, 0.6699], ["O", 0.1161, 0.0894, 0.8598], ["O", 0.2529, 0.6436, 0.8127], ["O", 0.1606, 0.6701, 0.6892], ["O", 0.7381, 0.5931, 0.7958], ["O", 0.1392, 0.2549, 0.8955], ["O", 0.6851, 0.8851, 0.6366], ["O", 0.7069, 0.666, 0.7443], ["O", 0.7692, 0.4096, 0.7448], ["O", 0.1289, 0.4814, 0.7366], ["N", 0.8183, 0.6638, 0.9579], ["O", 0.5477, 0.8442, 0.9058], ["Ge", 0.8732, 0.5895, 0.8783], ["O", 0.576, 0.8811, 0.7831], ["Hf", 0.9518, 0.1296, 0.8745], ["O", 0.8944, 0.2858, 0.8798], ["O", 0.132, 0.7928, 0.6425], ["Ge", 0.8431, 0.3217, 0.657], ["O", 0.9986, 0.1624, 0.6903], ["O", 0.2903, 0.6215, 0.9608], ["Hf", 0.3157, 0.9733, 0.9364], ["O", 0.5193, 0.3032, 0.9069], ["O", 0.5255, 0.5097, 0.9604], ["Hf", 0.3198, 0.8189, 0.6591], ["Hf", 0.1277, 0.7075, 0.8283], ["Ge", 0.6503, 0.5989, 0.6634], ["O", 0.3918, 0.3844, 0.8495], ["O", 0.8114, 0.6268, 0.6441], ["N", 0.2534, 0.876, 0.8516], ["O", 0.6829, 0.6677, 0.8434], ["Ge", 0.4946, 0.3492, 0.9419], ["Ge", 0.7454, 0.2974, 0.8087], ["O", 0.4648, 0.1912, 0.8598], ["Ge", 0.8188, 0.7672, 0.7154], ["O", 0.6669, 0.3656, 0.9591], ["O", 0.2484, 0.0427, 0.902], ["Hf", 0.3252, 0.527, 0.8293], ["O", 0.8839, 0.3964, 0.6912], ["Ge", 0.4031, 0.3721, 0.7039], ["N", 0.999, 0.796, 0.8278], ["Hf", 0.5777, 0.7045, 0.7722], ["O", 0.773, 0.8517, 0.7991], ["Ge", 0.1625, 0.6202, 0.9382], ["O", 0.6089, 0.3337, 0.7985], ["O", 0.5214, 0.0458, 0.7399], ["Hf", 0.4462, 0.0176, 0.8402], ["Ge", 0.828, 0.7465, 0.8181], ["N", 0.8586, 0.0512, 0.9131], ["Hf", 0.2981, 0.624, 0.7135], ["O", 0.5579, 0.9218, 0.8415], ["Hf", 0.6525, 0.9961, 0.9315], ["O", 0.3812, 0.1913, 0.6395], ["O", 0.4342, 0.6449, 0.8601], ["Hf", 0.9219, 0.3748, 0.7344], ["O", 0.9254, 0.7621, 0.8869], ["O", 0.9099, 0.9424, 0.7284], ["O", 0.6858, 0.2033, 0.8412], ["O", 0.4119, 0.0089, 0.7977], ["Ge", 0.5187, 0.2574, 0.6634], ["O", 0.1841, 0.9072, 0.966], ["O", 0.3362, 0.4864, 0.6972], ["O", 0.4249, 0.8416, 0.6976], ["Hf", 0.5768, 0.4632, 0.8291], ["Ge", 0.954, 0.1164, 0.9462], ["O", 0.4985, 0.1342, 0.6895], ["Ge", 0.0221, 0.3362, 0.8144], ["N", 0.1116, 0.2838, 0.9568], ["O", 0.8084, 0.1281, 0.9632], ["O", 0.7109, 0.0534, 0.6927], ["N", 0.4638, 0.525, 0.7963], ["O", 0.647, 0.6598, 0.9078], ["Ge", 0.8357, 0.5179, 0.9441], ["N", 0.1622, 0.5034, 0.9099], ["O", 0.9673, 0.4823, 0.6403], ["Hf", 0.6406, 0.4588, 0.7608], ["O", 0.9702, 0.985, 0.9627], ["Ge", 0.2, 0.3741, 0.925], ["O", 0.1796, 0.328, 0.6423], ["N", 0.5644, 0.4219, 0.6823], ["N", 0.447, 0.3836, 0.7418], ["O", 0.8845, 0.1874, 0.7406], ["Hf", 0.7309, 0.9911, 0.8191], ["Ge", 0.5353, 0.0113, 0.7749], ["Hf", 0.6159, 0.7696, 0.8767], ["O", 0.7019, 0.1369, 0.7894], ["O", 0.3791, 0.1895, 0.9595], ["O", 0.2685, 0.2112, 0.6886], ["Ge", 0.1319, 0.1817, 0.6637], ["O", 0.6118, 0.1147, 0.9063], ["Ge", 0.0477, 0.4528, 0.879], ["O", 0.7925, 0.9426, 0.8572], ["Hf", 0.672, 0.2799, 0.8833], ["O", 0.1758, 0.3652, 0.7976], ["N", 0.8132, 0.4662, 0.9073], ["Hf", 0.8071, 0.9724, 0.6672], ["Hf", 0.2946, 0.4228, 0.7609], ["O", 0.153, 0.2276, 0.7447], ["O", 0.923, 0.1622, 0.8265], ["O", 0.6524, 0.8147, 0.9599], ["Hf", 0.1026, 0.9103, 0.8691], ["O", 0.845, 0.1797, 0.6419], ["N", 0.9978, 0.5401, 0.959], ["Hf", 0.323, 0.2393, 0.8831], ["O", 0.7289, 0.4657, 0.855], ["O", 0.3614, 0.3754, 0.9194], ["Ge", 0.9973, 0.1283, 0.7276], ["O", 0.1228, 0.4046, 0.8485], ["O", 0.4886, 0.9867, 0.9586], ["Ge", 0.5507, 0.0209, 0.704], ["O", 0.2245, 0.7815, 0.9209], ["N", 0.0221, 0.5842, 0.8625], ["O", 0.4633, 0.9798, 0.6393], ["N", 0.0017, 0.0195, 0.6461], ["N", 0.7173, 0.7605, 0.6847], ["O", 0.6803, 0.3073, 0.6427], ["N", 0.926, 0.4095, 0.798], ["Ge", 0.6754, 0.681, 0.9442], ["O", 0.9252, 0.6995, 0.7044], ["O", 0.5269, 0.5696, 0.6378], ["O", 0.3226, 0.673, 0.6395]]}, "definitions": "The barrier for holes is the channel's valence edge less the insulator's, and that for electrons is the insulator's conduction edge less the channel's. By our own rule, the glass's valence edge passes over one filled level for every 20 anions, which in oxides usually puts it 0.2 to 0.7 eV under the highest, and with nitrogen can put it further. Its conduction edge passes over up to as many empty levels that are spread over fewer than ten atoms.", "run_times": ["r²SCAN and HSE06 on the channel's crystal (4 atoms): 11 s on 16 vCPUs (Intel Xeon).", "melt, quench and vibrations of the glass with PET-MAD, 6 runs (107 atoms): 1,203 to 3,453 s each on 4 vCPUs (AMD EPYC, Intel Xeon).", "r²SCAN relaxation of the glass in the DFT code, 6 runs (107 atoms): 319 to 1,498 s each on 16 vCPUs (Intel Xeon).", "levels of the glass in the DFT code, once with HSE06 and twice with dielectric-dependent PBE0, 6 runs (107 atoms): 570 to 1,308 s each on 16 vCPUs (Intel Xeon).", "melt and quench of the insulator on the channel with PET-MAD, 10 runs (289 atoms): 1,263 to 2,540 s each on 16 vCPUs (AMD EPYC).", "r²SCAN relaxation of the stack in the DFT code, 10 runs (379 atoms): 479 to 1,422 s each on 16 vCPUs (Intel Xeon)."]}